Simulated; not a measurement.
{"formula": "BaSrHf2O6", "space_group": "I-42m", "property": "large polarons", "method": {"name": "r²SCAN, by Fröhlich's model and Feynman's solution of it, from the band masses, the Born charges and the vibrations at Γ", "program": "dft", "known_error": "In our tests on six simple semiconductors and halides, the electrons' coupling lay within 20% of the value that follows from measurements in five (listed by Devreese, arXiv:cond-mat/0004497) and was half of it in CuCl (whose measured phonon we took from memory), and holes, edges of d or f bands and compounds of Pb, Bi or Po weren't tested."}, "notes": ["Spin–orbit coupling is left out. Where an edge is made of the levels of Hf, other than s levels, it can change that carrier's mass severalfold, and the other values change with the mass.", "Masses are in electron masses, at the polar phonons' energy from each band edge, and α is the Fröhlich coupling. The model leaves out short-range forces, which can trap a carrier whatever its α.", "Here k is in the reciprocal vectors of the cell that is given.", "The remaining notes are on the crystal's structure and ground state.", "The gap in r²SCAN is typically 20 to 30% too narrow, by our tests."], "caution": "Some of these results are doubtful; see the notes after them.", "values": {"electron_frohlich_coupling": null, "electron_polaron_binding_meV": null, "electron_polaron_mass_m_e": null, "hole_frohlich_coupling": null, "hole_polaron_binding_meV": null, "hole_polaron_mass_m_e": null, "mean_longitudinal_polar_phonon_meV": null}, "structure": {"cell": {"a": 5.824, "c": 8.34}, "sites": [["Ba", "2a", 0, 0, 0], ["Sr", "2b", 0, 0, 0.5], ["Hf", "4d", 0, 0.5, 0.25], ["O", "4c", 0, 0.5, 0], ["O", "8i", 0.212, 0.212, 0.2595]], "relaxed_in": "r²SCAN", "starting_structure": "a calculated one from the Alexandria database"}, "ground_state": {"method": "r²SCAN", "program": "dft", "energy_above_hull_meV_per_atom": 14, "magnetic_order": "none"}, "notes_on_the_results": {"notes": ["A vibration at Γ is imaginary, at 35i cm⁻¹, so the crystal would distort. That vibration's kinetic energy is 84% O and 16% Sr.", "ε∞ is 4.21. What follows is for the undistorted crystal, and leaves out any vibration that stays imaginary with the long wave's own field. By the others, 1/ε∞ − 1/ε₀, as a mean over directions, is 0.207. The longitudinal polar modes that screen most lie between 48 and 87 meV. Of all this, only ε∞ counts as a value.", "Electrons, at Γ: the conductivity mass is 0.65, and α uses ⟨√m⟩² = 0.73, over 2 bands. Summed over the polar modes, α is 2.54, and with a mean phonon of 69 meV the length √(ħ/2mω) is 8.7 Å. The polaron is bound by 180 meV, and its mass is 1.2. With the band's anisotropy, the coupling is taken to add to the polaron's mass as α = 2.85 would in a round band. The bands' mixing, which is left out, would make the polaron heavier. By direction and band, the masses run from about 0.40 to 3.2 or more, so one mass stands for them only roughly. None of these numbers for the electrons counts as a value, since the crystal would distort.", "Holes, at a point near k = (0.29, 0.29, 0): the conductivity mass is 2.3, and α uses ⟨√m⟩² = 3.0. Summed over the polar modes, α is 5.17, and with a mean phonon of 69 meV the length √(ħ/2mω) is 4.3 Å. The polaron is bound by 383 meV, and its mass is 44. With the band's anisotropy, the coupling is taken to add to the polaron's mass as α = 7.35 would in a round band. By direction and band, the masses run from about 1.5 to 27 or more, so one mass stands for them only roughly. The polaron's mass is unsure, since at so strong a coupling it rises steeply with any error in α, and the carrier may trap itself. None of these numbers for the holes counts as a value, since the crystal would distort, and since in r²SCAN another valley at Γ, or a flat stretch of the band, lies within 0.05 eV of their edge, and the model leaves that out."]}, "run_times": {"this_property": ["r²SCAN DFPT Γ-point phonons, permittivity and Born charges with their ground state (10 atoms, 75 k-points, further k-points of its own for the field's response): 24 s on 16 vCPUs (AMD EPYC).", "r²SCAN single point with band energies, 5 runs (10 atoms, 75 k-points): from 8 s (bands at 10 k-points) to 19 s (bands at 91 k-points) on 4 vCPUs (AMD EPYC), summing to 67 s.", "Together these used 11 vCPU-minutes."]}}